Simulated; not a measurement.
{"formula": "MgHfNi4", "space_group": "F-43m", "property": "relaxed structure and formation energy", "method": {"name": "r²SCAN", "program": "dft", "known_error": "On alloys and other crystals with few anions or none in our tests, it missed measured formation enthalpies by 0.05 eV per atom and volumes by 1.5% on average. Its competing phases and elements may have used any of our builds. Put on one zero, their energies agreed within 0.13 meV per atom in nine of ten, but about one magnetic run in fifty ended in another state."}, "notes": ["A learned potential took the relaxation's first steps, and DFT finished it. No distortion of lower symmetry was looked for, except any that an order of spins or orbitals brings, so the crystal may be unstable against one.", "The values with spin–orbit coupling rest on a further run, with no atom moved. All the others leave it out.", "The hull is built from a list of measured and predicted phases of these elements, in the same method. Most of those were relaxed by a learned potential and then loosely by DFT, which in a few left the potential's cell as it was.", "In our tests the cohesive energies of 22 transition metals missed by 0.4 eV per atom on average, and a compound carries its elements' errors in proportion.", "The states at the Fermi level are averaged over about 0.1 eV.", "Our list of phases has no other structure of this formula, so none was compared."], "values": {"formation_energy_eV_per_atom": -0.38, "energy_above_hull_meV_per_atom": 2, "cohesive_energy_eV_per_atom": 4.83, "band_gap_eV": 0.0, "states_at_fermi_level_per_eV_per_atom": 0.67, "unenhanced_sommerfeld_coefficient_mJ_per_K2_per_mol_of_atoms": 1.58, "density_g_per_cm3": 9.34, "volume_Å3_per_atom": 12.97, "magnetic_order": "none", "formation_energy_with_spin_orbit_eV_per_atom": -0.382, "band_gap_with_spin_orbit_eV": 0.0, "states_at_fermi_level_with_spin_orbit_per_eV_per_atom": 0.66, "dimensions_of_bonding": 3, "is_polar": false, "nearest_neighbours_Å": {"Ni–Ni": 2.38, "Hf–Ni": 2.81, "Mg–Ni": 2.81}, "neighbours": {"Mg": "12 Ni at 2.81 Å and 4 Hf at 2.93 Å", "Hf": "12 Ni at 2.81 Å and 4 Mg at 2.93 Å", "Ni": "6 Ni (3 at 2.38 and 3 at 2.41 Å), 3 Mg at 2.81 Å and 3 Hf at 2.81 Å [icosahedron]"}, "lowest_mixture_of_other_formulas": [{"formula": "HfNi3", "space_group": "P6_3/mmc", "share_of_atoms": 0.667, "formation_energy_eV_per_atom": -0.501}, {"formula": "Mg2Ni", "space_group": "P6_222", "share_of_atoms": 0.167, "formation_energy_eV_per_atom": -0.123, "structure_is_from": "the Materials Project"}, {"formula": "MgNi2", "space_group": "P6_3/mmc", "share_of_atoms": 0.167, "formation_energy_eV_per_atom": -0.167, "structure_is_from": "the Materials Project"}], "energy_above_that_mixture_meV_per_atom": 2}, "structure": {"cell": {"a": 6.776}, "sites": [["Mg", "4a", 0, 0, 0], ["Hf", "4c", 0.25, 0.25, 0.25], ["Ni", "16e", 0.6257, 0.6257, 0.6257]], "relaxed_in": "r²SCAN", "before_relaxation": {"source": "a calculated one from the Alexandria database", "space_group": "F-43m", "cell": {"a": 6.841}, "sites": [["Mg", "4a", 0, 0, 0], ["Hf", "4c", 0.25, 0.25, 0.25], ["Ni", "16e", 0.6256, 0.6256, 0.6256]]}}, "notes_on_the_results": {"notes": ["The formation energy is relative to hcp Mg, hcp Hf and ferromagnetic fcc Ni.", "The relaxed crystal is itself among the listed phases, one from Alexandria.", "No lower state came from starting with parallel or opposed spins."]}, "run_times": {"relaxation_and_ground_state": ["The learned potential PET-OMat, first guess at the structure, which DFT may not use (6 atoms): 8 s on 4 vCPUs (AMD EPYC).", "r²SCAN single point, 12 runs: from 7 s (6 atoms, 5×5×5 k-mesh, spin-polarised) to 39 s (12 atoms, 216 k-points, spin-polarised, light settings) on 4 vCPUs (AMD EPYC), summing to 3.5 min.", "r²SCAN relaxation (6 atoms, 8×8×8 k-mesh, 5 steps): 12 s on 4 vCPUs (AMD EPYC).", "r²SCAN single point with band energies (6 atoms, 8×8×8 k-mesh, bands at 108 k-points): 13 s on 4 vCPUs (AMD EPYC).", "r²SCAN single point with density of states (6 atoms, 6×6×6 k-mesh, 12×12×12 k-mesh for the density of states): 12 s on 4 vCPUs (AMD EPYC).", "r²SCAN+SOC single point with density of states (6 atoms, 6×6×6 k-mesh, 12×12×12 k-mesh for the density of states): 11 s on 16 vCPUs (AMD EPYC).", "Together these used 20 vCPU-minutes."]}}